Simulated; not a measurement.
{"formula": "C19H16ClNO2", "space_group": "P-1", "property": "band gap", "method": {"name": "HSE06, without phonons or spin–orbit coupling, but for the values that name the coupling", "program": "dft", "known_error": ""}, "notes": ["HSE06's band edges were sought on its k-mesh, at points where the ground state's bands lie at or near their edges, and where its own levels pointed to a narrower gap. So a place that symmetry doesn't fix is usually taken from those bands, and is only rough.", "Coordinates of k are in the reciprocal axes of the conventional cell."], "structure": {"cell": {"a": 7.953, "b": 10.059, "c": 10.48, "alpha": 109.2, "beta": 103.17, "gamma": 95.22}, "sites": [["C", "2i", 0.0174, 0.2839, 0.4019], ["C", "2i", 0.0494, 0.8751, 0.6545], ["C", "2i", 0.1336, 0.7096, 0.2877], ["C", "2i", 0.1781, 0.4383, 0.3241], ["C", "2i", 0.1868, 0.5941, 0.1803], ["C", "2i", 0.2055, 0.0886, 0.0208], ["C", "2i", 0.2101, 0.4615, 0.1977], ["C", "2i", 0.2364, 0.9634, 0.043], ["C", "2i", 0.2547, 0.5174, 0.9686], ["C", "2i", 0.2585, 0.355, 0.0978], ["C", "2i", 0.281, 0.5494, 0.8524], ["C", "2i", 0.28, 0.3814, 0.9763], ["C", "2i", 0.2948, 0.2216, 0.1197], ["C", "2i", 0.3253, 0.4504, 0.7455], ["C", "2i", 0.3271, 0.281, 0.866], ["C", "2i", 0.3449, 0.3155, 0.753], ["C", "2i", 0.3591, 0.9694, 0.1637], ["C", "2i", 0.417, 0.227, 0.2417], ["C", "2i", 0.4495, 0.1013, 0.2627], ["H", "2i", 0.049, 0.067, 0.3062], ["H", "2i", 0.0161, 0.6685, 0.3102], ["H", "2i", 0.0794, 0.6541, 0.5617], ["H", "2i", 0.0756, 0.9078, 0.5703], ["H", "2i", 0.1074, 0.7955, 0.2484], ["H", "2i", 0.1067, 0.0842, 0.9286], ["H", "2i", 0.1376, 0.314, 0.487], ["H", "2i", 0.1712, 0.9047, 0.7388], ["H", "2i", 0.1623, 0.8607, 0.968], ["H", "2i", 0.2374, 0.7519, 0.3865], ["H", "2i", 0.2651, 0.6544, 0.85], ["H", "2i", 0.3432, 0.4741, 0.6553], ["H", "2i", 0.349, 0.1779, 0.8704], ["H", "2i", 0.3803, 0.8708, 0.1801], ["H", "2i", 0.4864, 0.3292, 0.3207], ["H", "2i", 0.4549, 0.8933, 0.6428], ["O", "2i", 0.056, 0.3226, 0.2883], ["O", "2i", 0.2519, 0.5167, 0.4442], ["N", "2i", 0.2083, 0.6198, 0.0694], ["Cl", "2i", 0.3907, 0.1891, 0.6117]], "relaxed_in": "r²SCAN+rVV10", "starting_structure": "a measured one from the Crystallography Open Database"}, "values": {"band_gap_eV": 3.74, "gap_type": "indirect", "valence_top_at": "zone-boundary point k = (0.5, 0.5, −0.5)", "conduction_bottom_at": "zone-boundary point k = (0.5, 0, 0)", "least_direct_gap_eV": 3.78, "least_direct_gap_at": "near k = (0.38, −0.39, 0)", "band_gap_with_spin_orbit_eV": 3.74}, "ground_state": {"method": "r²SCAN+rVV10", "program": "dft", "energy_above_hull_meV_per_atom": 213, "band_gap_eV": 3.05, "magnetic_order": "none"}, "notes_on_the_results": {"notes": ["Spin–orbit coupling doesn't change the gap in r²SCAN on this structure, and so is taken not to change HSE06's.", "The remaining notes are on the crystal's structure and ground state.", "Its volume ends 8% smaller than in the measured structure from which it began. The calculation leaves out thermal and zero-point expansion."]}, "run_times": {"this_property": ["HSE06 single point with band energies (78 atoms, 8 k-points, bands at 7 k-points): 74 s on 32 vCPUs (Intel Xeon).", "r²SCAN single point, 2 runs (78 atoms): 7 s (12 k-points) and 65 s (60 k-points) on 16 vCPUs.", "r²SCAN single point with band energies, 3 runs (78 atoms, 12 k-points): from 26 s (bands at 15 k-points) to 49 s (bands at 66 k-points) on 16 vCPUs, summing to 1.8 min.", "r²SCAN+SOC single point with band energies (78 atoms, 12 k-points, with a search for the band edges over many further k-points): 32 s on 16 vCPUs (AMD EPYC).", "Together these used 97 vCPU-minutes.", "Of these, the runs added for a study of the band edges with spin–orbit coupling (methods run: r²SCAN, r²SCAN+SOC) used 57 vCPU-minutes.", "A calculation may also rest on runs that weren't added for it."]}}